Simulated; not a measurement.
{"formula": "La2Rh5InB2", "space_group": "P4/mbm", "property": "Bader charges", "method": {"name": "r²SCAN, with Bader's analysis of the density", "program": "our DFT code", "known_error": "In our tests on over 100 crystals, our DFT code's and VASP's mean charges of an element differed by 0.01 e in the median, and by about 0.3 e at most, in perchlorates, where our DFT code's match a calculation with all the electrons."}, "notes": ["Sites are numbered by element in the order of the structure's list, and are given only where an element's atoms differ by 0.05 e or more.", "A Bader charge is not an oxidation state: in a salt it's usually smaller, and in an alloy it also counts how the atoms share the space.", "Our own script averages the atoms' charges, and gives any maximum of the density on a bond between two like atoms of a non-metal or metalloid to those atoms.", "Electrons between the atoms, as in an electride, count as an atom's unless the density has a maximum there."], "structure": {"cell": {"a": 9.864, "c": 3.256}, "sites": [["La", "4g", 0.1776, 0.6776, 0], ["Rh", "2c", 0, 0.5, 0.5], ["Rh", "8j", 0.0702, 0.2319, 0.5], ["In", "2a", 0, 0, 0], ["B", "4g", 0.381, 0.881, 0]], "relaxed_in": "r²SCAN", "starting_structure": "a calculated one from the Alexandria database"}, "values": {"mean_charges_e": {"La": 1.43, "Rh": -0.56, "In": 0.29, "B": -0.17}, "charges_of_unlike_sites_e": {"Rh1": -0.39, "Rh2": -0.61}, "mean_basin_volumes_Å3": {"La": 18.0, "Rh": 17.5, "In": 18.6, "B": 8.2}}, "ground_state": {"method": "r²SCAN", "program": "our DFT code", "energy_above_hull_meV_per_atom": 32, "magnetic_order": "none"}, "run_times": {"this_property": ["Our DFT code, r²SCAN single point with Bader charges (20 atoms, 288 k-points): 15 s on 16 vCPUs (AMD EPYC)."]}}